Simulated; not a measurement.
{"formula": "Rb3SmV2O8", "space_group": "P-3m1", "property": "refractive index and optical absorption", "method": {"name": "r²SCAN by independent particles, moved to HSE06's gap, without excitons, local fields, phonons or spin–orbit coupling", "program": "our DFT code", "known_error": "We have no test with 4f electrons held in the core, and in our tests on 54 other crystals with direct gaps over 1.2 eV, it missed the refractive index measured below the gap by 3% on average."}, "notes": ["The 4f electrons of Sm are held in the core, so every transition from or to them is missing, and the real crystal can absorb light below these onsets.", "The onsets share the error of HSE06's gap. In our tests on 35 oxides of early transition metals to which it gave over 4 eV, HSE06's gap was always wider than the measured one, mostly an edge of absorption, by 1.0 eV on average.", "Coordinates of k are in the reciprocal axes of the conventional cell.", "The remaining notes are on the crystal's structure and ground state.", "Sm is calculated as trivalent, with its 4f electrons held in the core, so their moment and levels are left out. Its PAW file is pslibrary's, regenerated with an added f projector that was set by agreement with VASP.", "Sm's empty 4f level may really lie below the conduction band, and narrow the gap.", "The gap in r²SCAN is usually too narrow, unless a real 4f level lies inside it."], "structure": {"cell": {"a": 6.066, "c": 7.881}, "sites": [["Rb", "1a", 0, 0, 0], ["Rb", "2d", "1/3", "2/3", 0.3037], ["Sm", "1b", 0, 0, 0.5], ["V", "2d", "1/3", "2/3", 0.7496], ["O", "2d", "1/3", "2/3", 0.9587], ["O", "6i", 0.1779, 0.8221, 0.6742]], "relaxed_in": "r²SCAN", "starting_structure": "a calculated one from the Alexandria database"}, "values": {"refractive_index_at_long_wavelengths": 1.82, "electronic_permittivity": 3.31, "refractive_index_at_589_nm": 1.86, "refractive_index_at_589_nm_by_polarisation": {"across c": 1.84, "along c": 1.89}, "birefringence_at_long_wavelengths": 0.052, "birefringence_at_589_nm": 0.055, "abbe_number": 30, "onset_of_direct_absorption_at_1_per_μm_eV": 5.08, "onset_above_band_gap_eV": 0.11, "onset_of_direct_absorption_at_10_per_μm_eV": 5.37, "direct_absorption_at_589_nm_per_μm": 0, "efficiency_of_an_ideal_solar_cell_0.5_μm_thick_by_direct_absorption_percent": 0.0}, "ground_state": {"method": "r²SCAN", "program": "our DFT code", "energy_above_hull_meV_per_atom": 0, "magnetic_order_without_4f_moments": "none"}, "notes_on_the_results": {"notes": ["Every transition is moved up by 1.17 eV, which makes the least direct gap 5.08 eV, as in HSE06. The band gap in HSE06 is 4.97 eV, and without phonons nothing is absorbed between the two.", "The transition across r²SCAN's least direct gap, at a point near k = (0.03, 0, 0.16), is weak: its Kane energy 2|p|²/m is 0.35 eV, as a mean over polarisations (0.22 across c and 0.61 along c). Several states lie at each end, and the Kane energy is summed over those at one end. The first transition at that point whose mean Kane energy is 1 eV or more lies 0.33 eV higher.", "Up to 12 eV, the mean ε₂, smoothed by 0.1 eV, has 5 peaks, of which the lowest in energy and the most prominent are 3.7 at 5.7 eV, 4.1 at 7.0 eV, 4.3 at 8.3 eV and 4.3 at 8.8 eV."]}, "run_times": {"this_property": ["Our DFT code, HSE06 single point with band energies (14 atoms, 18 k-points, bands at 3 k-points): 47 s on 16 vCPUs (Intel Xeon).", "Our DFT code, r²SCAN single point with independent-particle optics (14 atoms, 100 k-points, 122 bands, k·p interpolation between the k-points): 58 s on 4 vCPUs (Intel Xeon).", "Our DFT code, r²SCAN single point with independent-particle optics (14 atoms, 100 k-points, 1 k-point for the optics, 43 empty bands): 23 s on 4 vCPUs (Intel Xeon).", "Together these used 18 vCPU-minutes."]}}